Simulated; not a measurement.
{"material": "amorphous Hf₅₉Al₃₆Zr₅ oxide", "family": "optical oxide films and glasses", "design": {"base": "Hf", "second": "Zr", "second_percent": 5, "third": "Al", "third_percent": 36, "fourth": null, "fourth_percent": 0}, "nominal_atomic_percent": {"Al": 12.77, "Hf": 20.92, "O": 64.54, "Zr": 1.77}, "method": "One cell of this glass, which learned potentials quenched from the melt and DFT then relaxed. One cell's values scatter about the glass's. Springs kept the hot anions from pairing. So fast a quench leaves more disorder than a real glass has, and the composition may really crystallise or unmix. VASP then calculated the cells in r²SCAN+rVV10 at one k-point, without spin. A learned potential proposes how the ions follow a strain or a field, and directions in which it slides are pinned. That can leave one cell's modulus a fifth too high. The moduli are Voigt's averages, an upper bound. Neighbours are counted within 1.32 times the cation's usual distance to its three nearest anions, and their means are over the cations. The mean bond length averages each kind of bond's median. The formation energy is from the elements' crystals and molecules, with no correction. The electrons' responses are plain r²SCAN's. The spectrum is of independent electrons on a finer mesh, with the empty bands raised by HSE06's shift. Tauc's line is fitted where α is 30,000 to 200,000 per cm, and no gap is given where it ends well below the cells' lowest transitions. The index is at 633 nm, from ε∞ in a finite field, with that spectrum's dispersion.", "check_against_measurements": {"summary": "Against measurements on dense films and bulk glasses of oxides and oxynitrides, this method's mean error, and its root-mean-square error in a change, were: density 1% low and 5% (45 cases); Young's modulus 18% low and 21% (29 cases); index 1% high and 3% (34 cases); dielectric constant κ 3% low and 37% (76 cases); Tauc gap 13% low and 23% (31 cases, and 1 with no value). Over amorphous materials of all sorts, they were 1% high and 2% for 50 bond lengths, and 1% high and 13% for 53 coordination numbers. No formation energy or thermal conductivity was compared.", "properties": {"density": {"bar": "met", "least_change_taken_as_resolved": "12%"}, "Young's modulus": {"bar": "missed, with an error in a change of 21% (23% among films), against a bar of 11% and 64% for predicting no change", "least_change_taken_as_resolved": "26%"}, "refractive index": {"bar": "missed, with an error in a change of 4.1% among films, against a bar of 3.5% and 19% for predicting no change", "least_change_taken_as_resolved": "7%"}, "dielectric constant κ": {"bar": "missed, with an error in a change of 37% (45% among films), against a bar of 15% and 90% for predicting no change", "least_change_taken_as_resolved": "57%"}, "Tauc gap": {"bar": "missed, with an error in a change of 23%, against a bar of 9% and 39% for predicting no change", "least_change_taken_as_resolved": "26%"}, "mean bond length": {"bar": "missed, with an error in a change of 2.7% among films, against a bar of 2% and 22% for predicting no change", "least_change_taken_as_resolved": "4%"}, "mean coordination number": {"bar": "missed, with an error in a change of 13% (15% among films), against a bar of 10% and 69% for predicting no change", "least_change_taken_as_resolved": "17%"}}}, "atoms_in_the_cell": {"Al": 14, "Hf": 21, "O": 65, "Zr": 1}, "density_g_per_cm3": 7.575, "youngs_modulus_gpa": 189.438, "mean_coordination": 6.0, "mean_bond_length_angstrom": 2.027, "formation_energy_ev_per_atom": -3.57, "bulk_modulus_gpa": 168.506, "shear_modulus_gpa": 72.16, "failures": [], "structure_from_the_learned_potential": {"cubic_cell_side_angstrom": 10.503, "positions_angstrom": {"Al": [[2.422, 4.264, 8.791], [5.073, 5.306, 7.453], [7.447, 4.027, 3.604], [6.418, 0.99, 3.196], [9.655, 4.302, 1.99], [8.964, 0.532, 9.78], [4.872, 0.63, 5.488], [6.562, 5.637, 10.173], [7.82, 2.659, 0.483], [3.99, 7.883, 6.091], [2.259, 6.012, 4.802], [6.839, 6.899, 5.274], [6.836, 8.045, 2.025], [0.782, 2.138, 9.74]], "Hf": [[4.291, 3.043, 3.733], [9.518, 8.19, 5.617], [2.416, 2.791, 6.24], [0.578, 0.265, 7.175], [1.705, 7.628, 8.104], [9.409, 10.023, 1.994], [4.486, 7.687, 10.241], [4.709, 3.075, 0.447], [4.856, 6.131, 3.103], [1.677, 1.48, 2.549], [1.904, 4.563, 1.34], [7.315, 10.319, 6.829], [5.965, 0.097, 0.063], [4.156, 9.214, 3.201], [9.906, 4.903, 5.452], [9.197, 1.414, 4.797], [7.903, 3.169, 8.031], [3.642, 0.059, 8.357], [8.547, 8.282, 9.866], [9.989, 5.341, 9.305], [10.454, 7.016, 2.749]], "O": [[4.362, 2.342, 5.733], [2.579, 6.845, 6.426], [0.629, 8.746, 6.751], [8.824, 3.719, 9.823], [7.466, 8.465, 6.07], [5.911, 9.653, 2.01], [9.375, 8.587, 3.713], [3.579, 4.338, 7.435], [10.149, 1.317, 8.672], [1.558, 1.104, 0.445], [9.485, 4.424, 7.438], [6.392, 3.905, 10.309], [6.137, 6.625, 1.12], [0.448, 6.777, 4.803], [1.698, 9.881, 8.803], [0.391, 1.889, 5.931], [8.54, 7.953, 1.513], [10.407, 5.635, 1.006], [6.171, 7.757, 3.663], [8.163, 0.71, 3.101], [0.076, 0.654, 3.363], [8.078, 1.737, 6.674], [3.72, 4.871, 4.383], [8.04, 3.707, 1.937], [1.969, 2.558, 8.343], [10.193, 7.416, 8.964], [3.124, 2.852, 1.855], [9.371, 10.252, 5.95], [10.152, 9.676, 10.491], [4.627, 0.826, 3.565], [3.752, 8.521, 7.883], [4.558, 1.507, 9.67], [7.893, 10.098, 0.5], [8.537, 6.37, 5.75], [8.454, 9.757, 8.467], [6.287, 8.639, 9.827], [0.926, 3.861, 10.122], [4.221, 9.466, 5.261], [2.557, 0.656, 6.723], [4.933, 4.382, 2.13], [3.358, 4.481, 10.311], [2.393, 2.275, 4.218], [0.581, 3.316, 2.241], [1.353, 5.632, 8.443], [3.547, 7.382, 4.226], [8.081, 6.281, 9.624], [2.409, 7.611, 10.087], [3.99, 9.714, 10.327], [5.353, 6.686, 6.295], [5.379, 0.224, 7.306], [6.19, 1.721, 1.351], [5.194, 6.119, 9.1], [9.351, 1.589, 0.717], [2.657, 10.173, 2.29], [1.788, 5.915, 2.815], [4.039, 7.661, 1.764], [9.329, 5.369, 3.364], [6.307, 2.717, 3.787], [0.683, 8.657, 1.918], [8.779, 3.395, 4.674], [6.547, 5.426, 4.154], [7.392, 1.55, 9.448], [1.372, 4.501, 5.535], [6.598, 0.37, 4.989], [6.49, 4.3, 7.438]], "Zr": [[1.766, 9.472, 0.412]]}}, "structure_relaxed_by_dft": {"cubic_cell_side_angstrom": 10.484, "positions_angstrom": {"Al": [[2.502, 4.18, 8.797], [5.146, 5.311, 7.437], [7.387, 3.963, 3.606], [6.344, 0.881, 3.271], [9.618, 4.328, 1.965], [8.867, 0.428, 9.696], [4.575, 0.573, 5.572], [6.623, 5.632, 10.234], [7.765, 2.622, 0.525], [3.982, 7.797, 6.108], [2.25, 6.021, 4.678], [6.841, 6.945, 5.208], [6.657, 8.027, 1.762], [0.153, 2.239, 10.237]], "Hf": [[4.31, 3.013, 3.756], [9.495, 8.247, 5.611], [2.421, 2.897, 6.167], [0.626, 0.333, 7.184], [1.707, 7.604, 8.03], [9.343, 9.994, 2.024], [4.363, 7.731, 9.93], [4.78, 3.2, 0.517], [4.963, 6.093, 3.043], [1.787, 1.411, 2.539], [1.892, 4.555, 1.297], [7.174, 10.354, 6.778], [5.944, 0.129, 0.107], [4.183, 9.134, 3.194], [9.857, 4.95, 5.419], [9.261, 1.455, 4.791], [7.91, 3.146, 8.048], [3.5, 0.587, 8.44], [8.583, 8.192, 9.878], [10.063, 5.304, 9.244], [10.386, 7.052, 2.723]], "O": [[4.346, 2.373, 5.75], [2.493, 6.875, 6.288], [0.612, 8.795, 6.761], [9.051, 3.543, 9.912], [7.441, 8.51, 6.005], [5.9, 9.776, 2.095], [9.361, 8.635, 3.705], [3.612, 4.44, 7.418], [10.117, 1.319, 8.72], [1.408, 1.125, 0.489], [9.469, 4.408, 7.44], [6.521, 3.875, 10.222], [6.357, 6.287, 1.351], [0.41, 6.829, 4.754], [1.779, 9.948, 8.733], [0.406, 1.973, 5.975], [8.513, 7.945, 1.515], [10.412, 5.603, 0.943], [6.162, 7.767, 3.582], [8.124, 0.661, 3.214], [0.107, 0.703, 3.336], [7.987, 1.765, 6.644], [3.699, 4.846, 4.317], [8.041, 3.648, 1.966], [2.381, 2.411, 8.243], [10.196, 7.362, 8.873], [3.123, 2.891, 1.829], [9.33, 10.31, 5.997], [10.096, 9.611, 10.387], [4.455, 0.826, 3.582], [3.776, 8.192, 7.957], [4.629, 1.662, 9.759], [7.864, 10.078, 0.512], [8.525, 6.419, 5.753], [8.203, 9.65, 8.49], [6.306, 8.414, 10.318], [1.061, 3.769, 9.97], [4.13, 9.347, 5.268], [2.613, 0.641, 6.528], [5.115, 4.243, 2.223], [3.419, 4.58, 10.327], [2.347, 2.355, 4.189], [0.527, 3.244, 2.038], [1.442, 5.6, 8.425], [3.565, 7.312, 4.086], [8.15, 6.185, 9.627], [2.313, 7.644, 10.097], [4.032, 9.793, 10.135], [5.377, 6.668, 6.255], [5.227, 0.225, 7.407], [6.214, 1.738, 1.363], [5.323, 6.111, 9.09], [9.29, 1.498, 0.74], [2.693, 10.083, 2.18], [1.742, 5.903, 2.771], [4.289, 7.674, 1.622], [9.347, 5.374, 3.34], [6.313, 2.615, 3.847], [0.636, 8.694, 1.884], [8.772, 3.41, 4.659], [6.577, 5.402, 4.192], [7.379, 1.533, 9.44], [1.339, 4.561, 5.473], [6.333, 0.288, 5.028], [6.528, 4.268, 7.396]], "Zr": [[1.718, 9.504, 0.361]]}}, "run_times": ["melt and quench on the learned potential PET-MAD-S 1.6 (with VASP's single points, to correct its pressure), 6 runs (96 to 101 atoms): 6,547 to 9,695 s each on 4 vCPUs (AMD EPYC).", "r²SCAN+rVV10 relaxation in VASP, 6 runs (96 to 101 atoms): 281 to 577 s each on 16 vCPUs (AMD EPYC).", "r²SCAN response to a field in VASP, 4 runs (96 to 101 atoms): 1,040 to 1,860 s each on 16 vCPUs (AMD EPYC).", "r²SCAN+rVV10 force constants in VASP, 4 runs (96 to 101 atoms): 471 to 540 s each on 16 vCPUs (AMD EPYC, Intel Xeon).", "r²SCAN+rVV10 elastic constants in VASP, 6 runs (96 to 101 atoms): 698 to 1,400 s each on 16 vCPUs (AMD EPYC, Intel Xeon).", "HSE06 levels in VASP, 4 runs (96 to 101 atoms): 155 to 257 s each on 16 vCPUs (AMD EPYC, Intel Xeon).", "r²SCAN optical spectrum in VASP, 4 runs (96 to 101 atoms): 437 to 953 s each on 16 vCPUs (AMD EPYC, Intel Xeon)."]}